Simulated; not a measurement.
{"formula": "K2Zn2Si8O19", "space_group": "C2", "property": "lattice thermal conductivity", "of": {"temperature_K": 300}, "method": {"name": "the phonons' Boltzmann equation with three-phonon, four-phonon and isotope scattering, and wave-like tunnelling between branches, on forces from r²SCAN", "program": "The DFT code, and phono3py 4.13, with our own scripts for the force constants, the four-phonon rates and the isotopes' scattering", "known_error": "In our test of r²SCAN near 300 K on 44 crystals that are bonded in three dimensions, it lay typically 13% above single crystals' measured values and 50% above polycrystals', and one in ten was off by a factor of 2. Our first tests had four-phonon rates from the quartic constants alone. With this record's method, on r²SCAN's or r²SCAN+rVV10's forces from the DFT code, 68 crystals' conductivities near 300 K lay a median of 12% above their measured values, and missed them by a factor of 1.3 on average. Most of those have no molecular ion."}, "notes": ["The crystal is taken as perfectly ordered, and any mixing of its elements on one kind of site, as in a solid solution, would usually lower the conductivity, and greatly if their masses differ widely.", "The conductivity is a mean over directions, for the perfect lattice as it is at 0 K, whether or not that survives to this temperature.", "The force constants were fitted to the forces in 142 randomly displaced supercells, with Born charges found by perturbation theory with r²SCAN.", "The strongest bonds set the cubic forces' share, which says little of a loosely held atom.", "The carriers' medians are weighted by the heat that each mode carries, and that of the free path needn't be the product of the other two. These medians follow whichever modes still carry the heat, so more scattering can raise them.", "Branches are counted from the lowest at each wavevector.", "The phonons' mesh has 162 wavevectors, and a listed mode's share of the heat is that of all its equivalent wavevectors together. The modes nearest Γ also stand for the longer waves that the mesh misses, so their shares, and those of the lowest frequencies, depend on the mesh.", "Tunnelling between branches is in the conductivity, and is left out of the shares of the heat and of the medians.", "An element's sites are numbered in the order in which the structure lists them.", "Wavevectors q are in the reciprocal axes of the conventional cell.", "The remaining notes are on the crystal's structure and ground state.", "The gap in r²SCAN is typically 20 to 30% too narrow, by our tests."], "values": {"conductivity_W_per_m_K": 1.6, "conductivity_by_axis_W_per_m_K": {"a": 1.7, "b": 1.6, "c": 1.5}, "principal_conductivities_W_per_m_K": [1.4, 1.6, 1.8], "isotopically_pure_conductivity_W_per_m_K": 1.6, "conductivity_in_100_nm_grains_W_per_m_K": 1.5, "conductivity_by_axis_within_one_100_nm_grain_W_per_m_K": {"a": 1.6, "b": 1.5, "c": 1.4}, "frequency_below_which_heat_is_carried_in_100_nm_grains_cm-1": {"50%": 89, "90%": 399}, "percent_of_heat_by_the_lowest_three_branches_in_100_nm_grains": 37, "lattice_thermal_diffusivity_mm2_per_s": 0.78, "isochoric_heat_capacity_MJ_per_m3_K": 2.01, "heat_carriers": {"median_free_path_nm": null, "median_speed_km_per_s": 1.8, "median_lifetime_ps": null, "percent_of_heat_capacity_that_carries_half_the_heat": null}, "frequency_below_which_heat_is_carried_cm-1": {"50%": 77, "90%": 382}, "percent_of_heat_by_frequency_cm-1": {"0 to 100": 58, "100 to 200": 17, "200 to 300": 10, "300 to 400": 6, "400 to 500": 3, "500 to 600": 1, "over 600": 5}, "percent_of_heat_by_branch": {"1": 16, "2": 18, "3": 7, "4": 3, "5": 4, "6": 4, "7 to 93": 47}, "modes_that_carry_the_most_heat": [{"branch": 1, "at": "q = (1/3, 0, 0)", "equivalent_wavevectors": 2, "frequency_cm-1": 30, "speed_km_per_s": 3.3, "lifetime_ps": null, "percent_of_heat": null}, {"branch": 2, "at": "q = (1/3, 0, −1/3)", "equivalent_wavevectors": 2, "frequency_cm-1": 41, "speed_km_per_s": 3.4, "lifetime_ps": null, "percent_of_heat": null}, {"branch": 1, "at": "q = (1/3, 1/9, 0)", "equivalent_wavevectors": 4, "frequency_cm-1": 31, "speed_km_per_s": 2.5, "lifetime_ps": null, "percent_of_heat": null}, {"branch": 2, "at": "q = (0, 0, 1/3)", "equivalent_wavevectors": 2, "frequency_cm-1": 32, "speed_km_per_s": 3.1, "lifetime_ps": null, "percent_of_heat": null}, {"branch": 2, "at": "q = (1/3, 1/9, 0)", "equivalent_wavevectors": 4, "frequency_cm-1": 39, "speed_km_per_s": 2.8, "lifetime_ps": null, "percent_of_heat": null}, {"branch": 2, "at": "q = (1/3, 0, 0)", "equivalent_wavevectors": 2, "frequency_cm-1": 33, "speed_km_per_s": 3.8, "lifetime_ps": null, "percent_of_heat": null}, {"branch": 1, "at": "q = (0, 1/9, 0)", "equivalent_wavevectors": 2, "frequency_cm-1": 23, "speed_km_per_s": 3.0, "lifetime_ps": null, "percent_of_heat": null}, {"branch": 1, "at": "q = (0, 0, 1/3)", "equivalent_wavevectors": 2, "frequency_cm-1": 29, "speed_km_per_s": 2.7, "lifetime_ps": null, "percent_of_heat": null}], "heat_capacity_weighted_anharmonic_linewidth_percent_of_frequency": 2.9, "cubic_forces_at_classical_thermal_displacements_percent_of_harmonic": 13, "four_phonon_percent_of_heat_carrying_phonons_scattering": 12, "tunnelling_percent_of_conductivity": 44}, "structure": {"cell": {"a": 13.776, "b": 5.075, "c": 12.457, "beta": 107.15}, "sites": [["K", "4c", 0.123, 0, 0.1475], ["Zn", "4c", 0.1997, 0.037, 0.9115], ["Si", "4c", 0.0029, 0.6689, 0.6667], ["Si", "4c", 0.073, 0.5286, 0.9246], ["Si", "4c", 0.1255, 0.18, 0.4263], ["Si", "4c", 0.2051, 0.9453, 0.6601], ["O", "2a", 0, 0.6294, 0], ["O", "4c", 0.0138, 0.6412, 0.7988], ["O", "4c", 0.0345, 0.3933, 0.3963], ["O", "4c", 0.0822, 0.8937, 0.3789], ["O", "4c", 0.0824, 0.2159, 0.9288], ["O", "4c", 0.1075, 0.7524, 0.6447], ["O", "4c", 0.1771, 0.1647, 0.5601], ["O", "4c", 0.1821, 0.6781, 0.9661], ["O", "4c", 0.2061, 0.2558, 0.3603], ["O", "4c", 0.244, 0.072, 0.7816]], "relaxed_in": "r²SCAN", "starting_structure": "a calculated one from the Materials Project"}, "ground_state": {"method": "r²SCAN", "program": "dft", "energy_above_hull_meV_per_atom": 0, "magnetic_order": "none"}, "notes_on_the_results": {"notes": ["The isotopes' scattering is by Tamura's formula, with each atom's density of modes from our own sum over 10,752 wavevectors, in place of phono3py's widths.", "The four-phonon rates are our own sum of the golden rule. Beside the quartic constants, their amplitude has the cubic ones in second order, which cancel much of the quartic term where stiff bonds swing.", "Resonances, which the three-phonon rates already count, are subtracted from the four-phonon ones, and a rate that then falls below zero is set to zero.", "The direction of the lowest principal value lies 15° from the normal to a and b.", "The conductivity along a and c may not be converged, since the mesh of phonons has no more wavevectors along a and c than the coarser one that checks it.", "In a piezoelectric crystal single modes' lifetimes are sensitive to the dynamical quadrupoles, which are left out. So the listed modes have no lifetimes or shares of the heat, and only the speed is given for the carriers.", "The conductivity would be 8% higher without four-phonon scattering, and unchanged in the relaxation-time approximation.", "Our own correction for the longest sound waves, which phono3py's mesh samples poorly, gives 7% of the conductivity.", "The grains' walls are taken to scatter every phonon. The conductivity in grains includes 0.69 W/(m K) of tunnelling, which was calculated again with the walls' scattering added to the modes' widths. The values by axis within one grain include tunnelling.", "Tunnelling isn't calculated again for the mean values without four-phonon scattering and with one isotope of each element, but is held at 0.69 W/(m K).", "By the fitted force constants, the lowest optical mode at Γ is 51 cm⁻¹, with 78% of its kinetic energy on O (30% on O3 and 24% on O4) and 20% on Si; and the lowest mode of the waves that double the cell, at q = (0, 0, 1/2), is 39 cm⁻¹, moving the atoms mostly along a, with 38% of its kinetic energy on O, 26% on Zn, 19% on Si (13% on Si2) and 16% on K. Under 40 cm⁻¹ the fit can be off by tens of cm⁻¹, and can hide a weak instability. A mode can be low because its atoms are heavy, so these shares needn't show which atom is held most loosely.", "A separate calculation of its harmonic spectrum, by frozen waves, found no imaginary mode at its own wavevectors."]}, "run_times": {"this_property": ["Drawing of randomly displaced supercells: 5 s on 4 vCPUs (AMD EPYC).", "r²SCAN single point, 138 runs: from 6 s (93 atoms, 3 k-points) to 30 s (155 atoms, 6 k-points) on 16 vCPUs, summing to 28 min.", "r²SCAN single point, 8 runs (93 atoms, 2 k-points): 16 to 22 s each on 4 vCPUs (AMD EPYC), summing to 2.5 min.", "r²SCAN DFPT permittivity and Born charges with their ground state (31 atoms, 30 k-points, further k-points of its own for the field's response): 21 s on 16 vCPUs (AMD EPYC).", "phono3py and our own script, phonon Boltzmann transport with three-phonon scattering and randomly sampled four-phonon processes, after a fit of force constants to given forces (31 atoms, 162 three-phonon q-points): 20 min on 60 vCPUs (AMD EPYC).", "Together these used 28 vCPU-hours."]}}